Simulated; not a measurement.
{"material": "amorphous Sn₀.₇La₀.₃O₁.₈₅ on InAs", "family": "amorphous insulators on silicon, germanium and other cubic channels", "design": {"channel": "InAs", "host": "Sn", "guest": "La", "share": 0.3, "nitrogen": 0}, "what": "one periodic stack of amorphous Sn₀.₇La₀.₃O₁.₈₅ and InAs(001), with two interfaces", "formula": "In48La16Sn38As40O112", "method": "A stack is periodic, with two abrupt interfaces on InAs(001), and has no native oxide, interlayer, hydrogen or fixed charge. Both of the channel's faces end in In. The insulator has just enough extra anions to take the electrons of the faces' cut bonds. The insulator was melted and quenched between the faces by the learned potential PET-MAD, with every mass set to 25 u, under restraints that keep the channel whole, its back bonds free of anions, the anions apart and the film unpolarised. Then r²SCAN relaxed it for up to about eight steps at one k-point, with the channel's inner planes held, and lined up the two sides by the potentials at their atoms. The insulator's edges are medians over 6 cells of the glass alone, which PET-MAD quenched and r²SCAN relaxed. They are from PBE0 with 1/ε∞ of exact exchange, in one snapshot of PET-MAD's zero-point and 300 K vibrations. The channel's edges are HSE06's at r²SCAN's lattice, with the valence edge raised as spin–orbit coupling raises r²SCAN's. The code is our DFT code, but for the channel's lattice and spin–orbit shift and the glass's ε∞, which are VASP's.", "check_against_measurements": {"summary": "This method failed its check, against internal photoemission from one group on 12 channels and photoemission from seven groups on silicon. Between channels, a change in the insulator's conduction edge over the channel's valence edge was 0.68 eV off (root mean square), where 0.5 was allowed and predicting no change gives 0.70. A change of insulator was 0.69 eV off for electrons, against 0.64, and 0.87 for holes, against 0.92. Without silica, both were about twice as far off as predicting no change. Against internal photoemission, the conduction edges of insulators other than silica lay 0.5 eV too low on silicon, on average, and 0.5 eV too high on germanium. Barriers for holes were 0.7 eV too high on average, and Al₂O₃'s and HfO₂'s on silicon 0.9 to 2.3 eV too high. Nine of the alloy channels weren't compared, SiGe among them. The channel's gap, which the barrier for electrons subtracts, is unchecked, as are the density, the permittivity and the bonds.", "properties": {}}, "caveats": ["The potential feels no long-range field, and it sets where the ions near the interface end up, and so the interface's dipole. Melting eight pairs again in r²SCAN moved their mean barriers by up to 0.7 eV, and the standard errors leave that out.", "A stack has a gap if r²SCAN gives it over 0.3 eV at its one k-point. The others are averaged in, and the mean is unsound if they are the majority.", "By our own rule, a cell is partly crystallised if its cations' strongest Bragg peak is over half a perfect crystal's. Glassy ones have 0.15 to 0.4 of it, and some lie between.", "The hybrid's gaps of these glasses can miss those of real films by about 2 eV either way. Silica's is 9.9 eV against a measured 8.9 (Afanas'ev and Stesmans, 2000)."], "this_stack": {"electron_barrier_ev": 0.493, "hole_barrier_ev": 3.119, "r2scan_gap_at_one_k_point_ev": 0.274}, "mean_of_all_stacks": {"electron_barrier_ev": 0.763, "hole_barrier_ev": 2.848, "percent_with_a_gap": 70.0}, "partly_crystallised": false, "strongest_bragg_peak_of_the_cations": 0.226, "mean_atom_of_the_channel_faces": {"bonds_to_insulator_anions": 2.375, "bonds_to_insulator_cations": 0.188, "bonds_along_the_face": 0.0, "share_with_under_four_bonds": 0.062}, "largest_force_left_ev_angstrom": 0.103, "quench_ps": 14.1, "structure_from_learned_potential": {"lattice_angstrom": [[12.219, 0.0, 0.0], [0.0, 12.219, 0.0], [0.0, 0.0, 34.09]], "sites_fractional": [["In", 0.0125, 0.0155, 0.4441], ["In", 0.2607, 0.2699, 0.4527], ["In", 0.9941, 0.4977, 0.4611], ["In", 0.2342, 0.7125, 0.4318], ["In", 0.516, 0.9996, 0.4519], ["In", 0.7398, 0.2414, 0.4489], ["In", 0.4775, 0.4982, 0.4444], ["In", 0.7643, 0.7779, 0.4486], ["As", 0.1184, 0.3822, 0.4078], ["As", 0.3795, 0.1277, 0.4089], ["As", 0.1261, 0.8754, 0.402], ["As", 0.3847, 0.6228, 0.3912], ["As", 0.6232, 0.3803, 0.405], ["As", 0.8747, 0.1319, 0.4016], ["As", 0.6285, 0.8829, 0.4017], ["As", 0.8809, 0.6292, 0.4098], ["In", 0.0043, 0.2573, 0.3597], ["In", 0.2578, 0.0071, 0.3602], ["In", 0.9957, 0.7462, 0.3589], ["In", 0.2412, 0.4916, 0.3577], ["In", 0.5007, 0.2499, 0.3602], ["In", 0.7539, 0.0057, 0.3576], ["In", 0.5102, 0.7612, 0.3556], ["In", 0.7543, 0.5068, 0.3616], ["As", 0.125, 0.125, 0.3136], ["As", 0.375, 0.375, 0.3136], ["As", 0.125, 0.625, 0.3136], ["As", 0.375, 0.875, 0.3136], ["As", 0.625, 0.125, 0.3136], ["As", 0.875, 0.375, 0.3136], ["As", 0.625, 0.625, 0.3136], ["As", 0.875, 0.875, 0.3136], ["In", 0.0, 0.0, 0.2688], ["In", 0.25, 0.25, 0.2688], ["In", 0.0, 0.5, 0.2688], ["In", 0.25, 0.75, 0.2688], ["In", 0.5, 0.0, 0.2688], ["In", 0.75, 0.25, 0.2688], ["In", 0.5, 0.5, 0.2688], ["In", 0.75, 0.75, 0.2688], ["As", 0.125, 0.375, 0.224], ["As", 0.375, 0.125, 0.224], ["As", 0.125, 0.875, 0.224], ["As", 0.375, 0.625, 0.224], ["As", 0.625, 0.375, 0.224], ["As", 0.875, 0.125, 0.224], ["As", 0.625, 0.875, 0.224], ["As", 0.875, 0.625, 0.224], ["In", 0.0, 0.25, 0.1792], ["In", 0.25, 0.0, 0.1792], ["In", 0.0, 0.75, 0.1792], ["In", 0.25, 0.5, 0.1792], ["In", 0.5, 0.25, 0.1792], ["In", 0.75, 0.0, 0.1792], ["In", 0.5, 0.75, 0.1792], ["In", 0.75, 0.5, 0.1792], ["As", 0.125, 0.125, 0.1344], ["As", 0.375, 0.375, 0.1344], ["As", 0.125, 0.625, 0.1344], ["As", 0.375, 0.875, 0.1344], ["As", 0.625, 0.125, 0.1344], ["As", 0.875, 0.375, 0.1344], ["As", 0.625, 0.625, 0.1344], ["As", 0.875, 0.875, 0.1344], ["In", 0.0075, 0.9959, 0.0884], ["In", 0.2643, 0.2344, 0.0895], ["In", 0.9967, 0.5049, 0.0884], ["In", 0.2518, 0.7473, 0.0901], ["In", 0.5008, 0.0037, 0.0885], ["In", 0.7531, 0.2476, 0.0873], ["In", 0.5119, 0.4904, 0.0898], ["In", 0.7608, 0.7361, 0.0889], ["As", 0.1384, 0.3758, 0.0506], ["As", 0.3983, 0.1382, 0.039], ["As", 0.1303, 0.869, 0.0424], ["As", 0.3924, 0.6295, 0.0497], ["As", 0.6407, 0.381, 0.0399], ["As", 0.8976, 0.1343, 0.0409], ["As", 0.6328, 0.8682, 0.0495], ["As", 0.8808, 0.6202, 0.0369], ["In", 0.0334, 0.2817, 0.9949], ["In", 0.2919, 0.9763, 0.0061], ["In", 0.9993, 0.7593, 0.9903], ["In", 0.2792, 0.4881, 0.01], ["In", 0.5248, 0.3095, 0.978], ["In", 0.7838, 0.97, 0.0104], ["In", 0.5083, 0.753, 0.9995], ["In", 0.7847, 0.4775, 0.9831], ["Sn", 0.6332, 0.1633, 0.5322], ["O", 0.3138, 0.0608, 0.6244], ["O", 0.6763, 0.2629, 0.6509], ["O", 0.9402, 0.9869, 0.8069], ["La", 0.0378, 0.3453, 0.8932], ["O", 0.0085, 0.2265, 0.8342], ["O", 0.4103, 0.5945, 0.8253], ["O", 0.6958, 0.9689, 0.8625], ["Sn", 0.0482, 0.4977, 0.5594], ["O", 0.854, 0.9852, 0.6693], ["O", 0.655, 0.8647, 0.7355], ["O", 0.0029, 0.5576, 0.616], ["O", 0.8691, 0.4222, 0.8734], ["La", 0.9502, 0.7448, 0.5899], ["O", 0.9793, 0.1068, 0.7294], ["Sn", 0.3612, 0.5186, 0.9243], ["Sn", 0.0791, 0.451, 0.651], ["O", 0.8365, 0.6334, 0.7414], ["O", 0.1309, 0.9747, 0.868], ["O", 0.0257, 0.0068, 0.5082], ["O", 0.6312, 0.4369, 0.7085], ["La", 0.8696, 0.1144, 0.8563], ["O", 0.1457, 0.809, 0.612], ["O", 0.9027, 0.8947, 0.9732], ["O", 0.8586, 0.9143, 0.4677], ["O", 0.0547, 0.3229, 0.7553], ["O", 0.532, 0.6527, 0.6235], ["O", 0.3984, 0.8668, 0.9786], ["O", 0.1302, 0.2473, 0.9472], ["Sn", 0.459, 0.534, 0.5837], ["O", 0.2201, 0.5516, 0.9571], ["O", 0.0697, 0.5234, 0.8899], ["Sn", 0.2719, 0.7022, 0.5993], ["O", 0.4134, 0.2876, 0.6867], ["O", 0.2817, 0.2225, 0.5131], ["O", 0.7394, 0.2456, 0.5708], ["Sn", 0.4126, 0.9623, 0.5515], ["O", 0.379, 0.3977, 0.9696], ["O", 0.6727, 0.3621, 0.9503], ["O", 0.8652, 0.906, 0.5638], ["O", 0.1467, 0.8039, 0.9447], ["O", 0.422, 0.6121, 0.4874], ["O", 0.9363, 0.1478, 0.9187], ["O", 0.9193, 0.3858, 0.567], ["Sn", 0.1117, 0.4629, 0.7771], ["La", 0.7512, 0.8764, 0.9195], ["O", 0.9192, 0.9243, 0.888], ["Sn", 0.0073, 0.0655, 0.6699], ["O", 0.2912, 0.2746, 0.7774], ["O", 0.7241, 0.2093, 0.8873], ["O", 0.5115, 0.5051, 0.8945], ["O", 0.1405, 0.1322, 0.4601], ["O", 0.8193, 0.6405, 0.5676], ["Sn", 0.2787, 0.0175, 0.8398], ["O", 0.6062, 0.8013, 0.5633], ["Sn", 0.0427, 0.9728, 0.7602], ["Sn", 0.8294, 0.3174, 0.5257], ["Sn", 0.3919, 0.1582, 0.76], ["O", 0.6611, 0.0359, 0.6186], ["O", 0.1266, 0.1872, 0.6715], ["O", 0.0499, 0.9998, 0.6186], ["La", 0.7335, 0.9221, 0.7975], ["La", 0.8075, 0.3761, 0.6252], ["O", 0.1769, 0.6035, 0.4706], ["O", 0.5935, 0.6222, 0.7811], ["O", 0.178, 0.619, 0.5579], ["O", 0.8889, 0.1971, 0.6648], ["O", 0.4618, 0.6236, 0.9567], ["O", 0.5884, 0.5771, 0.5506], ["O", 0.7798, 0.2846, 0.7391], ["Sn", 0.5235, 0.717, 0.5183], ["O", 0.3919, 0.6736, 0.5575], ["Sn", 0.3542, 0.4223, 0.6567], ["O", 0.13, 0.3975, 0.5995], ["O", 0.7449, 0.5615, 0.9311], ["O", 0.3125, 0.3911, 0.8903], ["Sn", 0.1045, 0.7891, 0.6788], ["La", 0.7809, 0.2021, 0.9524], ["O", 0.6301, 0.1171, 0.7055], ["Sn", 0.9314, 0.2669, 0.7202], ["O", 0.1667, 0.3895, 0.8243], ["O", 0.9235, 0.8534, 0.7403], ["O", 0.3425, 0.8646, 0.5921], ["O", 0.7144, 0.023, 0.9568], ["O", 0.339, 0.4203, 0.4664], ["O", 0.5585, 0.8195, 0.8047], ["O", 0.2502, 0.5402, 0.7653], ["O", 0.8746, 0.3691, 0.4724], ["O", 0.1691, 0.0643, 0.7867], ["O", 0.8861, 0.7668, 0.8198], ["O", 0.7488, 0.7938, 0.623], ["O", 0.6364, 0.7105, 0.4781], ["Sn", 0.8606, 0.0034, 0.5168], ["O", 0.5066, 0.4329, 0.6299], ["Sn", 0.6802, 0.6603, 0.5936], ["La", 0.6822, 0.4014, 0.8813], ["La", 0.5596, 0.1107, 0.8694], ["O", 0.7159, 0.1231, 0.8045], ["O", 0.2495, 0.7139, 0.6656], ["La", 0.8959, 0.6046, 0.8766], ["O", 0.209, 0.4694, 0.6851], ["O", 0.6309, 0.6585, 0.7079], ["O", 0.9768, 0.5687, 0.5148], ["O", 0.9518, 0.399, 0.6814], ["O", 0.5118, 0.756, 0.8893], ["O", 0.4163, 0.5377, 0.6945], ["Sn", 0.7103, 0.9166, 0.5855], ["Sn", 0.2417, 0.3109, 0.5647], ["O", 0.6994, 0.0101, 0.5356], ["O", 0.46, 0.8843, 0.5023], ["O", 0.6419, 0.758, 0.9589], ["O", 0.4876, 0.1036, 0.5508], ["Sn", 0.2782, 0.5301, 0.5092], ["O", 0.9717, 0.6629, 0.9404], ["Sn", 0.7397, 0.104, 0.6632], ["O", 0.6145, 0.1219, 0.4732], ["O", 0.6723, 0.3079, 0.5027], ["La", 0.3069, 0.1974, 0.9247], ["O", 0.9063, 0.3604, 0.9657], ["O", 0.498, 0.206, 0.93], ["Sn", 0.1506, 0.2249, 0.8073], ["O", 0.3629, 0.4323, 0.5507], ["O", 0.3218, 0.5502, 0.6182], ["Sn", 0.5399, 0.7556, 0.7495], ["O", 0.7086, 0.4289, 0.7957], ["O", 0.3842, 0.0281, 0.8865], ["Sn", 0.7053, 0.5376, 0.7519], ["Sn", 0.2882, 0.1702, 0.6654], ["La", 0.2431, 0.6953, 0.8232], ["O", 0.5294, 0.2595, 0.7551], ["Sn", 0.5431, 0.683, 0.8374], ["La", 0.383, 0.4025, 0.8304], ["Sn", 0.5808, 0.273, 0.6982], ["O", 0.7167, 0.5429, 0.6367], ["O", 0.8432, 0.1613, 0.5019], ["O", 0.1019, 0.9432, 0.7011], ["O", 0.3795, 0.7348, 0.7432], ["O", 0.5588, 0.2921, 0.834], ["O", 0.681, 0.6335, 0.8644], ["O", 0.0929, 0.8293, 0.7904], ["Sn", 0.1544, 0.1115, 0.5179], ["O", 0.3075, 0.8563, 0.8382], ["O", 0.4166, 0.0686, 0.8064], ["Sn", 0.5734, 0.5516, 0.6685], ["O", 0.2381, 0.0257, 0.9506], ["O", 0.2461, 0.1801, 0.8535], ["O", 0.2842, 0.6524, 0.8931], ["Sn", 0.6714, 0.2699, 0.7881], ["O", 0.9599, 0.7572, 0.6587], ["La", 0.0547, 0.9971, 0.9357], ["Sn", 0.2828, 0.6246, 0.7155], ["Sn", 0.1296, 0.6533, 0.9195], ["O", 0.1581, 0.4133, 0.5238], ["Sn", 0.0143, 0.8687, 0.8449], ["Sn", 0.2004, 0.9675, 0.6019], ["Sn", 0.9666, 0.7156, 0.7698], ["La", 0.7922, 0.7968, 0.6915], ["O", 0.305, 0.2946, 0.6222], ["O", 0.0201, 0.5811, 0.797], ["O", 0.3439, 0.088, 0.7119], ["O", 0.0796, 0.7289, 0.865], ["O", 0.1337, 0.1846, 0.5687], ["O", 0.2463, 0.9901, 0.5434], ["La", 0.3391, 0.8497, 0.915], ["O", 0.1115, 0.6857, 0.7255], ["Sn", 0.5975, 0.6368, 0.9217]]}, "structure_after_r2scan": {"lattice_angstrom": [[12.219, 0.0, 0.0], [0.0, 12.219, 0.0], [0.0, 0.0, 34.09]], "sites_fractional": [["In", 0.0047, 0.0016, 0.4442], ["In", 0.2533, 0.2594, 0.452], ["In", 0.9893, 0.4914, 0.4605], ["In", 0.2335, 0.7071, 0.4349], ["In", 0.5144, 0.9948, 0.4474], ["In", 0.735, 0.2404, 0.4464], ["In", 0.4705, 0.4931, 0.4439], ["In", 0.7563, 0.7635, 0.4493], ["As", 0.1142, 0.3759, 0.408], ["As", 0.3749, 0.1227, 0.4081], ["As", 0.1258, 0.8682, 0.4031], ["As", 0.379, 0.6189, 0.3916], ["As", 0.6181, 0.3784, 0.4048], ["As", 0.8712, 0.1248, 0.4025], ["As", 0.6287, 0.8729, 0.401], ["As", 0.8778, 0.6224, 0.4096], ["In", 0.0002, 0.252, 0.3598], ["In", 0.253, 0.0018, 0.3597], ["In", 0.9935, 0.743, 0.3591], ["In", 0.2362, 0.4869, 0.3577], ["In", 0.4977, 0.2469, 0.3597], ["In", 0.7508, 0.0019, 0.3574], ["In", 0.5051, 0.7558, 0.3554], ["In", 0.7518, 0.5032, 0.3608], ["As", 0.125, 0.125, 0.3136], ["As", 0.375, 0.375, 0.3136], ["As", 0.125, 0.625, 0.3136], ["As", 0.375, 0.875, 0.3136], ["As", 0.625, 0.125, 0.3136], ["As", 0.875, 0.375, 0.3136], ["As", 0.625, 0.625, 0.3136], ["As", 0.875, 0.875, 0.3136], ["In", 0.0, 0.0, 0.2688], ["In", 0.25, 0.25, 0.2688], ["In", 0.0, 0.5, 0.2688], ["In", 0.25, 0.75, 0.2688], ["In", 0.5, 0.0, 0.2688], ["In", 0.75, 0.25, 0.2688], ["In", 0.5, 0.5, 0.2688], ["In", 0.75, 0.75, 0.2688], ["As", 0.125, 0.375, 0.224], ["As", 0.375, 0.125, 0.224], ["As", 0.125, 0.875, 0.224], ["As", 0.375, 0.625, 0.224], ["As", 0.625, 0.375, 0.224], ["As", 0.875, 0.125, 0.224], ["As", 0.625, 0.875, 0.224], ["As", 0.875, 0.625, 0.224], ["In", 0.0, 0.25, 0.1792], ["In", 0.25, 0.0, 0.1792], ["In", 0.0, 0.75, 0.1792], ["In", 0.25, 0.5, 0.1792], ["In", 0.5, 0.25, 0.1792], ["In", 0.75, 0.0, 0.1792], ["In", 0.5, 0.75, 0.1792], ["In", 0.75, 0.5, 0.1792], ["As", 0.125, 0.125, 0.1344], ["As", 0.375, 0.375, 0.1344], ["As", 0.125, 0.625, 0.1344], ["As", 0.375, 0.875, 0.1344], ["As", 0.625, 0.125, 0.1344], ["As", 0.875, 0.375, 0.1344], ["As", 0.625, 0.625, 0.1344], ["As", 0.875, 0.875, 0.1344], ["In", 0.0059, 0.9972, 0.0881], ["In", 0.2624, 0.2369, 0.0889], ["In", 0.9942, 0.5062, 0.0892], ["In", 0.2477, 0.7507, 0.0899], ["In", 0.4981, 0.0061, 0.0885], ["In", 0.7514, 0.2492, 0.087], ["In", 0.507, 0.4945, 0.09], ["In", 0.7537, 0.7424, 0.0899], ["As", 0.1338, 0.3781, 0.0509], ["As", 0.3949, 0.139, 0.0386], ["As", 0.1225, 0.8659, 0.0415], ["As", 0.386, 0.631, 0.0495], ["As", 0.6261, 0.3759, 0.0406], ["As", 0.8964, 0.1386, 0.0414], ["As", 0.6242, 0.869, 0.0493], ["As", 0.8623, 0.6125, 0.0402], ["In", 0.0257, 0.2909, 0.9944], ["In", 0.2809, 0.9806, 0.0059], ["In", 0.9718, 0.7536, 0.9975], ["In", 0.2705, 0.492, 0.0095], ["In", 0.5101, 0.3043, 0.9775], ["In", 0.7747, 0.9783, 0.0133], ["In", 0.4949, 0.7569, 0.9994], ["In", 0.7613, 0.4719, 0.9858], ["Sn", 0.6292, 0.1473, 0.5305], ["O", 0.3029, 0.0438, 0.6263], ["O", 0.6638, 0.2453, 0.6494], ["O", 0.925, 0.9776, 0.8056], ["La", 0.0315, 0.349, 0.8891], ["O", 0.9927, 0.2229, 0.8312], ["O", 0.3976, 0.5869, 0.8235], ["O", 0.6762, 0.9632, 0.8635], ["Sn", 0.0433, 0.4829, 0.5579], ["O", 0.8459, 0.9716, 0.6696], ["O", 0.6542, 0.8488, 0.7355], ["O", 0.0018, 0.5476, 0.614], ["O", 0.8552, 0.4249, 0.876], ["La", 0.9452, 0.7298, 0.5871], ["O", 0.969, 0.096, 0.7283], ["Sn", 0.3477, 0.5182, 0.9229], ["Sn", 0.0702, 0.437, 0.6488], ["O", 0.8283, 0.6187, 0.7426], ["O", 0.1113, 0.9762, 0.8662], ["O", 0.0257, 0.9856, 0.5089], ["O", 0.6203, 0.4205, 0.7074], ["La", 0.8614, 0.1087, 0.8567], ["O", 0.1385, 0.7976, 0.6067], ["O", 0.8891, 0.894, 0.9769], ["O", 0.854, 0.8969, 0.4694], ["O", 0.0428, 0.3155, 0.7528], ["O", 0.5255, 0.6382, 0.6229], ["O", 0.3905, 0.8758, 0.9778], ["O", 0.1204, 0.277, 0.9453], ["Sn", 0.4498, 0.5209, 0.5822], ["O", 0.2115, 0.5591, 0.9575], ["O", 0.0534, 0.5271, 0.8938], ["Sn", 0.2673, 0.6922, 0.5974], ["O", 0.4033, 0.2753, 0.6857], ["O", 0.2766, 0.2081, 0.5129], ["O", 0.7363, 0.2252, 0.5701], ["Sn", 0.408, 0.9468, 0.5491], ["O", 0.3684, 0.4007, 0.9689], ["O", 0.6572, 0.3573, 0.95], ["O", 0.8617, 0.8967, 0.5662], ["O", 0.1577, 0.8119, 0.9387], ["O", 0.408, 0.6035, 0.4878], ["O", 0.9308, 0.1423, 0.9188], ["O", 0.9132, 0.3719, 0.5661], ["Sn", 0.1095, 0.456, 0.7708], ["La", 0.736, 0.881, 0.9225], ["O", 0.9026, 0.9155, 0.8877], ["Sn", 0.9986, 0.0531, 0.6689], ["O", 0.2764, 0.2664, 0.7747], ["O", 0.7146, 0.2057, 0.8867], ["O", 0.4986, 0.5029, 0.8948], ["O", 0.1303, 0.1235, 0.4595], ["O", 0.8104, 0.6309, 0.5657], ["Sn", 0.2616, 0.014, 0.8397], ["O", 0.6006, 0.7872, 0.5619], ["Sn", 0.0306, 0.9622, 0.7592], ["Sn", 0.8299, 0.2972, 0.5244], ["Sn", 0.3778, 0.1489, 0.7594], ["O", 0.6516, 0.015, 0.6192], ["O", 0.1157, 0.1764, 0.6715], ["O", 0.0455, 0.9862, 0.6189], ["La", 0.7179, 0.9162, 0.7991], ["La", 0.7956, 0.3567, 0.6222], ["O", 0.1668, 0.5904, 0.4695], ["O", 0.5857, 0.6073, 0.7799], ["O", 0.1776, 0.6017, 0.556], ["O", 0.8775, 0.1826, 0.6635], ["O", 0.4446, 0.6296, 0.955], ["O", 0.5799, 0.562, 0.5495], ["O", 0.77, 0.2674, 0.7381], ["Sn", 0.5152, 0.7054, 0.5167], ["O", 0.3895, 0.6649, 0.5585], ["Sn", 0.3445, 0.4092, 0.6548], ["O", 0.1212, 0.3796, 0.5981], ["O", 0.7296, 0.5627, 0.9344], ["O", 0.2962, 0.3919, 0.8884], ["Sn", 0.104, 0.7801, 0.6759], ["La", 0.7766, 0.2039, 0.9517], ["O", 0.6199, 0.1012, 0.7045], ["Sn", 0.9207, 0.2553, 0.718], ["O", 0.1531, 0.3859, 0.8204], ["O", 0.914, 0.8395, 0.7398], ["O", 0.3384, 0.8556, 0.5911], ["O", 0.7032, 0.0286, 0.9597], ["O", 0.3356, 0.4081, 0.4664], ["O", 0.5477, 0.8051, 0.8031], ["O", 0.2507, 0.5288, 0.7616], ["O", 0.8741, 0.3573, 0.4725], ["O", 0.1544, 0.0566, 0.7855], ["O", 0.8701, 0.7572, 0.8215], ["O", 0.7397, 0.7777, 0.6224], ["O", 0.627, 0.6895, 0.4766], ["Sn", 0.8604, 0.9876, 0.5176], ["O", 0.4968, 0.4183, 0.6282], ["Sn", 0.6717, 0.6455, 0.592], ["La", 0.6681, 0.3979, 0.881], ["La", 0.5457, 0.1098, 0.8695], ["O", 0.6999, 0.1151, 0.8055], ["O", 0.251, 0.7095, 0.6607], ["La", 0.8801, 0.6062, 0.8826], ["O", 0.1987, 0.4545, 0.6831], ["O", 0.6268, 0.6407, 0.7065], ["O", 0.9708, 0.5601, 0.5153], ["O", 0.942, 0.3852, 0.6786], ["O", 0.5034, 0.7493, 0.8864], ["O", 0.409, 0.5236, 0.6927], ["Sn", 0.7039, 0.9009, 0.5846], ["Sn", 0.2345, 0.295, 0.5634], ["O", 0.6978, 0.996, 0.5352], ["O", 0.4538, 0.8658, 0.5014], ["O", 0.6261, 0.7594, 0.9578], ["O", 0.4848, 0.0871, 0.5501], ["Sn", 0.2686, 0.5149, 0.5076], ["O", 0.9673, 0.6787, 0.9431], ["Sn", 0.7296, 0.0885, 0.6623], ["O", 0.615, 0.1094, 0.4722], ["O", 0.6728, 0.2926, 0.5027], ["La", 0.2885, 0.2008, 0.9233], ["O", 0.8884, 0.3624, 0.9701], ["O", 0.4797, 0.2064, 0.9282], ["Sn", 0.1347, 0.2187, 0.8044], ["O", 0.354, 0.4181, 0.5502], ["O", 0.3132, 0.5374, 0.6172], ["Sn", 0.5379, 0.7417, 0.7478], ["O", 0.7055, 0.4162, 0.7938], ["O", 0.3659, 0.0262, 0.8866], ["Sn", 0.696, 0.5229, 0.75], ["Sn", 0.2771, 0.1579, 0.6648], ["La", 0.228, 0.6905, 0.8219], ["O", 0.5188, 0.2446, 0.7537], ["Sn", 0.5333, 0.6689, 0.836], ["La", 0.3668, 0.3968, 0.8282], ["Sn", 0.5698, 0.2568, 0.6968], ["O", 0.7085, 0.5245, 0.6345], ["O", 0.8568, 0.1448, 0.5037], ["O", 0.0921, 0.9315, 0.7006], ["O", 0.3804, 0.7288, 0.738], ["O", 0.5464, 0.2895, 0.8325], ["O", 0.6693, 0.62, 0.8642], ["O", 0.0777, 0.8204, 0.7901], ["Sn", 0.1481, 0.0977, 0.5161], ["O", 0.2904, 0.853, 0.8377], ["O", 0.4013, 0.0639, 0.8067], ["Sn", 0.5663, 0.5352, 0.6666], ["O", 0.2126, 0.0458, 0.9552], ["O", 0.2286, 0.1783, 0.8515], ["O", 0.272, 0.6469, 0.8906], ["Sn", 0.6591, 0.2603, 0.7872], ["O", 0.9587, 0.7449, 0.6573], ["La", 0.044, 0.9807, 0.9361], ["Sn", 0.2818, 0.6193, 0.7123], ["Sn", 0.1211, 0.6594, 0.92], ["O", 0.1497, 0.3959, 0.5223], ["Sn", 0.0008, 0.864, 0.8447], ["Sn", 0.1938, 0.9572, 0.5987], ["Sn", 0.9474, 0.707, 0.7727], ["La", 0.7889, 0.7827, 0.6899], ["O", 0.2966, 0.2792, 0.621], ["O", 0.0263, 0.5778, 0.793], ["O", 0.3313, 0.0772, 0.7117], ["O", 0.0664, 0.7257, 0.8647], ["O", 0.1295, 0.1648, 0.5684], ["O", 0.2434, 0.9782, 0.541], ["La", 0.3391, 0.8413, 0.9133], ["O", 0.1242, 0.6797, 0.7218], ["Sn", 0.5833, 0.6349, 0.9216]]}, "definitions": "The barrier for holes is the channel's valence edge less the insulator's, and that for electrons is the insulator's conduction edge less the channel's. By our own rule, the glass's valence edge passes over one filled level for every 20 anions, which in oxides usually puts it 0.2 to 0.7 eV under the highest, and with nitrogen can put it further. Its conduction edge passes over up to as many empty levels that are spread over fewer than ten atoms.", "run_times": ["r²SCAN and HSE06 on the channel's crystal in our DFT code (8 atoms): 52 s on 16 vCPUs (AMD EPYC).", "melt, quench and vibrations of the glass with PET-MAD, 6 runs (114 atoms): 973 to 2,774 s each on 4 vCPUs (AMD EPYC, Intel Xeon).", "r²SCAN relaxation of the glass in our DFT code, 6 runs (114 atoms): 178 to 932 s each on 16 vCPUs (AMD EPYC, Intel Xeon).", "levels of the glass in our DFT code, once with HSE06 and twice with dielectric-dependent PBE0, 6 runs (114 atoms): 423 to 770 s each on 16 vCPUs (AMD EPYC, Intel Xeon).", "melt and quench of the insulator on the channel with PET-MAD, 10 runs (254 atoms): 618 to 1,556 s each on 16 vCPUs (AMD EPYC, Intel Xeon).", "r²SCAN relaxation of the stack in our DFT code, 10 runs (254 atoms): 526 to 1,559 s each on 16 vCPUs (AMD EPYC, Intel Xeon)."]}